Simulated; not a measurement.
{"formula": "C4H6NiS6", "space_group": "P2_1/c", "property": "electric field gradients and quadrupole couplings", "method": {"name": "r²SCAN+rVV10", "program": "our DFT code", "known_error": "In our tests on 74 crystals, 83 quadrupole couplings of various elements lay typically 10% from the measured ones, and within 25% four times in five, though small ones can be far off."}, "notes": ["The gradients are for atoms at rest. Vzz is the tensor's principal value of largest size. A coupling is the size of eQVzz/h, for the isotope's tabulated quadrupole moment Q (Stone, IAEA, INDC(NDS)-0833, 2021). A site's number counts its element's sites in the structure's order.", "The gradient at Ni is less sure than the known error says. In our repeats of gradients over 0.3 × 10²¹ V/m² that passed our other checks, our DFT code's and VASP's sizes differed by over a quarter at 17 of 48 sites of Ni and 12 of 44 of Ir, against 4% of all others.", "Our tests had no ²H. Where water or a CH₃, NH₃ or NH₄ group turns, a measured coupling is an average, and can be far smaller."], "caution": "Some of these results are doubtful; see the notes after them.", "structure": {"cell": {"a": 5.228, "b": 6.013, "c": 16.418, "beta": 108.28}, "sites": [["Ni", "2a", 0, 0, 0], ["C", "4e", 0.301, 0.207, 0.8792], ["C", "4e", 0.476, 0.1405, 0.3481], ["H", "4e", 0.3152, 0.6564, 0.1103], ["H", "4e", 0.4139, -0.0318, 0.3518], ["H", "4e", 0.4669, 0.1785, 0.2823], ["S", "4e", 0.0432, 0.1794, 0.117], ["S", "4e", 0.1632, 0.5087, 0.3162], ["S", "4e", 0.2533, 0.2472, 0.4741]], "relaxed_in": "r²SCAN+rVV10", "starting_structure": "a measured one from the Crystallography Open Database"}, "values": {"sites": {"Ni": {"Vzz_1e21_V_per_m2": -16.5, "asymmetry": 0.61, "isotope": "61Ni", "quadrupole_coupling_size_MHz": 64.7, "highest_NQR_line_MHz": 34.3}, "C1": {"Vzz_1e21_V_per_m2": -2.37, "asymmetry": 0.99}, "C2": {"Vzz_1e21_V_per_m2": 1.61, "asymmetry": 0.15}, "H1": {"Vzz_1e21_V_per_m2": 2.69, "asymmetry": 0.04, "isotope": "2H", "quadrupole_coupling_size_MHz": 0.186, "highest_NQR_line_MHz": 0.141}, "H2": {"Vzz_1e21_V_per_m2": 2.75, "asymmetry": 0.04, "isotope": "2H", "quadrupole_coupling_size_MHz": 0.19, "highest_NQR_line_MHz": 0.144}, "H3": {"Vzz_1e21_V_per_m2": 2.74, "asymmetry": 0.06, "isotope": "2H", "quadrupole_coupling_size_MHz": 0.189, "highest_NQR_line_MHz": 0.145}, "S1": {"Vzz_1e21_V_per_m2": 25.4, "asymmetry": 0.44, "Vzz_axis": "towards a neighbouring S", "isotope": "33S", "quadrupole_coupling_size_MHz": 42.7, "highest_NQR_line_MHz": 22.0}, "S2": {"Vzz_1e21_V_per_m2": 16.7, "asymmetry": 0.56, "Vzz_axis": "at 47° to its shortest bond (to C)", "isotope": "33S", "quadrupole_coupling_size_MHz": 28.0, "highest_NQR_line_MHz": 14.7}, "S3": {"Vzz_1e21_V_per_m2": 14.4, "asymmetry": 0.43, "Vzz_axis": "towards a neighbouring C", "isotope": "33S", "quadrupole_coupling_size_MHz": 24.2, "highest_NQR_line_MHz": 12.4}}}, "ground_state": {"method": "r²SCAN+rVV10", "program": "our DFT code", "energy_above_hull_meV_per_atom": 114, "magnetic_order": "none"}, "notes_on_the_results": {"notes": ["By Löwdin's projections, S1's p orbital along the axis of Vzz holds 1.01 electrons, and the two across it 1.73 each on average; S2's p orbital along the axis of Vzz holds 0.97 electrons, and the two across it 1.48 each on average; S3's p orbital along the axis of Vzz holds 1.08 electrons, and the two across it 1.59 each on average. These counts move charge from anions to cations, so they compare only between sites with like neighbours, and to about 0.03 electron. In our tests such counts followed large changes of a gradient, but not always those of about 10%.", "Where the asymmetry is near 1, Vzz's sign and axis say little.", "The remaining notes are on the crystal's structure and ground state.", "Its volume ends 6% smaller than in the measured structure from which it began. The calculation leaves out thermal and zero-point expansion.", "In our tests on crystals of molecules, so narrow a gap in r²SCAN+rVV10 was typically 40 to 50% narrower than HSE06's."]}, "run_times": {"this_property": ["Our DFT code, r²SCAN+rVV10 single point with electric field gradients (34 atoms, 72 k-points): 17 s on 16 vCPUs (AMD EPYC).", "Our DFT code, r²SCAN+rVV10 single point (34 atoms, 72 k-points): 22 s on 16 vCPUs (AMD EPYC).", "Together these used 10 vCPU-minutes."]}}